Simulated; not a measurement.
{"formula": "Na3Np3PuS8", "space_group": "R-3m", "property": "Bader charges", "method": {"name": "r²SCAN, with Bader's analysis of the density", "program": "our DFT code", "known_error": "In our tests on over 100 crystals, our DFT code's and VASP's mean charges of an element differed by 0.01 e in the median, and by about 0.3 e at most, in perchlorates, where our DFT code's match a calculation with all the electrons."}, "notes": ["Sites are numbered by element in the order of the structure's list, and are given only where an element's atoms differ by 0.05 e or more.", "A Bader charge is not an oxidation state: in a salt it's usually smaller, and in an alloy it also counts how the atoms share the space.", "Our own script averages the atoms' charges, and gives any maximum of the density on a bond between two like atoms of a non-metal or metalloid to those atoms.", "Electrons between the atoms, as in an electride, count as an atom's unless the density has a maximum there.", "The values leave out spin–orbit coupling.", "The remaining notes are on the crystal's structure and ground state.", "A partly filled 5f shell has several states in r²SCAN, and a calculation can end in one that is up to 0.1 eV per atom above the lowest, with another gap and another ranking of the magnetic orders.", "The ground state's moments on neptunium and plutonium are the spins alone, without the orbital moments that spin–orbit coupling brings. The real moments on neptunium and plutonium, and their order, may be quite different, or they may vanish.", "r²SCAN puts the filled 5f levels of neptunium and plutonium too high and the empty ones too low, which can close a gap, and then makes its magnetic order unreliable.", "r²SCAN can give a metal moments that are too large, or that the real one lacks, and can choose the wrong order."], "caution": "The crystal's structure or ground state is in some doubt; see the notes after the results.", "values": {"mean_charges_e": {"Na": 0.87, "Np": 1.93, "Pu": 1.83, "S": -1.28}, "charges_of_unlike_sites_e": {"S1": -1.34, "S2": -1.26}, "mean_basin_volumes_Å3": {"Na": 9.7, "Np": 20.7, "Pu": 19.5, "S": 33.3}}, "structure": {"cell": {"a": 8.16, "c": 19.749}, "sites": [["Na", "9d", 0.5, 0, 0.5], ["Np", "9e", 0.5, 0, 0], ["Pu", "3a", 0, 0, 0], ["S", "6c", 0, 0, 0.2558], ["S", "18h", 0.1689, 0.8311, 0.5925]], "relaxed_in": "r²SCAN", "starting_structure": "a calculated one from the Alexandria database"}, "ground_state": {"method": "r²SCAN", "program": "our DFT code", "energy_above_hull_meV_per_atom": 29, "magnetic_order": "ferromagnetic", "kind_of_order_is_decided_in_this_method": false}, "notes_on_the_results": {"notes": ["The remaining notes are on the crystal's structure and ground state.", "The magnetic order is undecided, since the runs disagree on how the lowest states rank."]}, "run_times": {"this_property": ["Our DFT code, r²SCAN single point with Bader charges (15 atoms, 6×6×6 k-mesh, spin-polarised): 14 min on 16 vCPUs (Intel Xeon)."]}}